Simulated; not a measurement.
{"formula": "Y4AuS3", "space_group": "Cmmm", "property": "Bader charges", "method": {"name": "r²SCAN, with Bader's analysis of the density", "program": "our DFT code", "known_error": "In our tests on over 100 crystals, our DFT code's and VASP's mean charges of an element differed by 0.01 e in the median, and by about 0.3 e at most, in perchlorates, where our DFT code's match a calculation with all the electrons."}, "notes": ["A Bader charge is not an oxidation state: in a salt it's usually smaller, and in an alloy it also counts how the atoms share the space.", "Our own script averages the atoms' charges, and gives any maximum of the density on a bond between two like atoms of a non-metal or metalloid to those atoms.", "Electrons between the atoms, as in an electride, count as an atom's unless the density has a maximum there.", "The values leave out spin–orbit coupling."], "values": {"mean_charges_e": {"Y": 1.77, "Au": -2.12, "S": -1.65}, "mean_basin_volumes_Å3": {"Y": 15.4, "Au": 34.4, "S": 27.9}}, "structure": {"cell": {"a": 8.095, "b": 11.329, "c": 3.916}, "sites": [["Y", "4g", 0.2455, 0, 0], ["Y", "4j", 0, 0.2473, 0.5], ["Au", "2c", 0.5, 0, 0.5], ["S", "2d", 0, 0, 0.5], ["S", "4e", 0.25, 0.25, 0]], "relaxed_in": "r²SCAN", "starting_structure": "a calculated one from the Alexandria database"}, "ground_state": {"method": "r²SCAN", "program": "our DFT code", "energy_above_hull_meV_per_atom": 35, "magnetic_order": "none"}, "run_times": {"this_property": ["Our DFT code, r²SCAN single point with Bader charges (8 atoms, 528 k-points): 22 s on 4 vCPUs (AMD EPYC)."]}}